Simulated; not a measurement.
{"formula": "SrCoRhP2", "space_group": "I-4m2", "property": "relaxed structure and formation energy", "method": {"name": "r²SCAN", "program": "dft", "known_error": "On magnetic metals in our tests, it missed measured formation enthalpies by 0.08 eV per atom and volumes by 2% on average. Its competing phases and elements may have used any of our builds. Put on one zero, their energies agreed within 0.13 meV per atom in nine of ten, but about one magnetic run in fifty ended in another state."}, "notes": ["A learned potential took the relaxation's first steps, and DFT finished it. No distortion of lower symmetry was looked for, except any that an order of spins or orbitals brings, so the crystal may be unstable against one.", "The hull is built from a list of measured and predicted phases of these elements, in the same method. Most of those were relaxed by a learned potential and then loosely by DFT, which in a few left the potential's cell as it was.", "In our tests the cohesive energies of 22 transition metals missed by 0.4 eV per atom on average, and a compound carries its elements' errors in proportion.", "The states at the Fermi level are averaged over about 0.1 eV.", "Our list of phases has no other structure of this formula, so none was compared.", "r²SCAN puts the magnetic metals Cr, Fe and Co too low in energy beside many of their compounds, so one that has been made can seem unstable, most of all where that element is among its competing phases. In our tests, the formation energies of CoSb, Co₂P, Zr₂Co, HfCo₂, FeGe, FeSi and Cr₃Si lay about 0.1 to 0.2 eV per atom above measured ones, but those of Pt's alloys with Cr or Fe (CrPt₃, FePt, FePt₃ and Fe₃Pt) lay about as far below.", "r²SCAN can give a metal moments that are too large, or that the real one lacks, and can choose the wrong order."], "structure": {"cell": {"a": 3.913, "c": 11.583}, "sites": [["Sr", "2a", 0, 0, 0], ["Co", "2c", 0, 0.5, 0.25], ["Rh", "2d", 0, 0.5, 0.75], ["P", "4e", 0, 0, 0.3519]], "relaxed_in": "r²SCAN", "before_relaxation": {"source": "a calculated one from the Alexandria database", "space_group": "I-4m2", "cell": {"a": 3.879, "c": 11.778}, "sites": [["Sr", "2a", 0, 0, 0], ["Co", "2c", 0, 0.5, 0.25], ["Rh", "2d", 0, 0.5, 0.75], ["P", "4e", 0, 0, 0.3551]]}}, "values": {"formation_energy_eV_per_atom": -0.933, "energy_above_hull_meV_per_atom": 42, "cohesive_energy_eV_per_atom": 4.68, "band_gap_eV": 0.0, "states_at_fermi_level_per_eV_per_atom": 0.41, "unenhanced_sommerfeld_coefficient_mJ_per_K2_per_mol_of_atoms": 0.97, "density_g_per_cm3": 5.83, "volume_Å3_per_atom": 17.73, "magnetic_order": "antiferromagnetic", "kind_of_order_is_decided_in_this_method": true, "net_moment_μB_per_formula_unit": 0.0, "dimensions_of_bonding": 3, "is_polar": false, "nearest_neighbours_Å": {"Co–P": 2.28, "Rh–P": 2.28, "Sr–P": 3.26}, "neighbours": {"Sr": "8 P at 3.26 Å [SrP₈ cube]", "Co": "4 P at 2.28 Å and 4 Rh at 2.77 Å [CoP₄ tetrahedron, angles 105 to 118°]", "Rh": "4 P at 2.28 Å and 4 Co at 2.77 Å [RhP₄ tetrahedron, angles 105 to 118°]", "P": "2 Co at 2.28 Å, 2 Rh at 2.28 Å and 4 Sr at 3.26 Å"}, "shortest_distances_of_other_pairs_Å": {"Sr–Co": 3.49, "Sr–Rh": 3.49, "Sr–Sr": 3.91, "Co–Co": 3.91, "Rh–Rh": 3.91}, "lowest_mixture_of_other_formulas": [{"formula": "SrCo2P2", "space_group": "I4/mmm", "share_of_atoms": 0.5, "formation_energy_eV_per_atom": -0.845, "structure_is_from": "the Materials Project"}, {"formula": "SrRh2P2", "space_group": "P3_221", "share_of_atoms": 0.5, "formation_energy_eV_per_atom": -1.105, "structure_is_by_analogy": true}], "energy_above_that_mixture_meV_per_atom": 42}, "notes_on_the_results": {"notes": ["Through its 8 P, Sr shares faces with 4 Sr, edges with 4 Sr, 4 Co and 4 Rh, and corners with 8 Co and 8 Rh. Through its 4 P, Co shares edges with 4 Sr and 4 Rh, and corners with 8 Sr and 4 Co (Co–P–Co 118°). Through its 4 P, Rh shares edges with 4 Sr and 4 Co, and corners with 8 Sr and 4 Rh (Rh–P–Rh 118°).", "The formation energy is relative to fcc Sr (ferromagnetic in r²SCAN, unlike the real metal; the moments lower that metal by about 8 meV per Sr atom), ferromagnetic fcc Co (lower in r²SCAN than its usual form), fcc Rh and black P (measured enthalpies usually start from red P or else from white P, which lies higher)."]}, "run_times": {"relaxation_and_ground_state": ["The learned potential PET-OMat, first guess at the structure, which DFT may not use (5 atoms): 9 s on 4 vCPUs (AMD EPYC).", "r²SCAN single point, 8 runs: from 8 s (5 atoms, 100 k-points, spin-polarised) to 25 s (5 atoms, 972 k-points, spin-polarised) on 4 vCPUs (AMD EPYC), summing to 2.0 min.", "r²SCAN single point, 2 runs (10 atoms, spin-polarised): 16 s (288 k-points, light settings) and 17 s (504 k-points) on 16 vCPUs (AMD EPYC).", "r²SCAN relaxation (5 atoms, 400 k-points, spin-polarised, 5 steps): 23 s on 4 vCPUs (AMD EPYC).", "r²SCAN relaxation, 2 runs (spin-polarised): 8 s (5 atoms, 972 k-points, 4 steps) and 16 s (10 atoms, 200 k-points, 5 steps) on 16 vCPUs (AMD EPYC).", "r²SCAN single point with band energies (10 atoms, 504 k-points, bands at 211 k-points, spin-polarised): 46 s on 16 vCPUs (AMD EPYC).", "Together these used 38 vCPU-minutes."]}}